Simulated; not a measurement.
{"formula": "Pr2Pd2In", "space_group": "P4/mbm", "property": "orbital make-up of the electronic states", "method": {"name": "r²SCAN, with Löwdin's projections of the states", "program": "our DFT code", "known_error": "In our tests on 61 crystals, our DFT code and VASP agreed within 0.05 eV on a centre and 1 point on a share nine times in ten, but another choice of orbitals often changes a share by 10 to 60% of itself, and typically moves a centre by 0.1 eV, or by 0.3 for an early metal's d and 0.7 for a metal's p."}, "notes": ["Our DFT code projects the states on free atoms' orbitals, made orthogonal by Löwdin's method, and our own script averages over energy, so counts and shares are approximate.", "A shell's centre is the mean energy of the middle 80% of its filled states, over all its element's atoms, and its marks are the means around their 10% and 90% points. Its count includes its share of the bonds, so a formally empty shell has one too.", "Energies are from the Fermi level, and states are counted down to −12 eV, or −17 for Pr 5d, In 5s and In 5p. A shell may have gaps between its marks, so its centre is a mean and needn't be a level. Weight in a distant band can pull a mark far out, and the centre too.", "Densities of states are of both spins, and are converged to about 5%, except beside narrow peaks and in dips. Those at the Fermi level are averaged over about 0.1 eV, so beside a steep edge they take in its tail.", "The rest of the states lies in shells that aren't named, such as most elements' outer s, or in no orbital, as between the atoms. Most metals' empty p shells aren't projected on, so their neighbours' counts and shares take in part of that weight.", "The d shell of Pr is wide enough to take in part of the neighbours' states, so its weight in the filled states and at the Fermi level can be too high.", "These states are calculated without spin–orbit coupling, which would split In 5p.", "The remaining notes are on the crystal's structure and ground state.", "Pr is calculated as trivalent, with its 4f electrons held in the core, so their moment and levels are left out. Its PAW file is pslibrary's, regenerated with an added f projector that was set by agreement with VASP."], "values": {"filled_shells": {"Pr 5d": {"electrons_per_atom": 2.1, "centre_eV": -2.29, "lower_mark_eV": -4.7, "upper_mark_eV": -0.3}, "Pd 4d": {"electrons_per_atom": 9.3, "centre_eV": -3.25, "lower_mark_eV": -4.1, "upper_mark_eV": -2.3}, "In 5s": {"electrons_per_atom": 1.2, "centre_eV": -5.52, "lower_mark_eV": -6.5, "upper_mark_eV": -2.0}, "In 5p": {"electrons_per_atom": 2.1, "centre_eV": -1.91, "lower_mark_eV": -3.9, "upper_mark_eV": -0.3}}, "states_at_the_fermi_level_per_eV_per_atom": 0.58, "mean_states_per_eV_per_atom_in_ranges_from_the_fermi_level": {"−1.5 to 0 eV": 0.53, "−0.3 to 0 eV": 0.58, "0 to 0.3 eV": 0.58, "0 to 1.5 eV": 0.62}, "shares_at_the_fermi_level_percent": {"Pr 5d": 51, "In 5p": 23, "Pd 4d": 10, "In 5s": 1, "the rest": 15}, "states_at_the_fermi_level_per_eV_per_atom_of_its_element": {"Pr 5d": 0.74, "Pd 4d": 0.14, "In 5s": 0.038, "In 5p": 0.67}}, "structure": {"cell": {"a": 7.858, "c": 3.92}, "sites": [["Pr", "4g", 0.1766, 0.6766, 0], ["Pd", "4h", 0.3738, 0.8738, 0.5], ["In", "2b", 0, 0, 0.5]], "relaxed_in": "r²SCAN", "starting_structure": "a calculated one from the Materials Project"}, "ground_state": {"method": "r²SCAN", "program": "our DFT code", "energy_above_hull_meV_per_atom": 0, "magnetic_order_without_4f_moments": "none"}, "notes_on_the_results": {"notes": ["Within 1.5 eV of the Fermi level the density of states, per eV and atom and averaged over about 0.1 eV, is highest (0.84) at the upper end of that range. Within 1.5 eV of the Fermi level it is lowest (0.37) at −0.70 eV."]}, "run_times": {"this_property": ["Our DFT code, r²SCAN single point with density of states (10 atoms, 225 k-points, 1,377-point k-mesh for the density of states): 22 s on 16 vCPUs (AMD EPYC)."]}}